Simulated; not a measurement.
{"formula": "HgNb2Te4", "space_group": "P3m1", "property": "band gap", "method": {"name": "HSE06, without phonons or spin–orbit coupling", "program": "dft", "known_error": "In our tests HSE06 left no gap in two magnets that are measured to have one of about 1 eV or more."}, "notes": ["The calculation keeps the crystal's symmetry, so it could miss a gap that needs orbitals or charges to order, or atoms to pair.", "Spin–orbit coupling, which is left out, can open a gap in a partly filled 4d or 5d shell.", "An atomic sphere holds only a third to three quarters of a 4d or 5d ion's spin.", "The remaining notes are on the crystal's structure and ground state.", "r²SCAN+rVV10 can give a metal moments that are too large, or that the real one lacks, and can choose the wrong order."], "caution": "The crystal's structure or ground state is in some doubt; see the notes after the results.", "values": {"band_gap_eV": 0.0, "sizes_of_the_largest_moments_within_atomic_spheres_μB": {"Nb": 0.69}}, "structure": {"cell": {"a": 3.684, "c": 17.369}, "sites": [["Hg", "1a", 0, 0, 0], ["Nb", "1a", 0, 0, 0.283], ["Nb", "1b", "1/3", "2/3", 0.6889], ["Te", "1a", 0, 0, 0.5836], ["Te", "1a", 0, 0, 0.7946], ["Te", "1b", "1/3", "2/3", 0.1771], ["Te", "1b", "1/3", "2/3", 0.3883]], "relaxed_in": "r²SCAN+rVV10", "starting_structure": "a calculated one, made by putting other elements into a structure from the Materials Project or the Crystallography Open Database and relaxing it with the learned potential PET-OMat"}, "ground_state": {"method": "r²SCAN+rVV10", "program": "dft", "energy_above_hull_meV_per_atom": 39, "band_gap_eV": 0.0, "band_gap_with_spin_orbit_eV": 0.0, "magnetic_order": "antiferromagnetic", "kind_of_order_is_decided_in_this_method": false}, "notes_on_the_results": {"notes": ["The valence and conduction bands overlap, by at least 0.05 eV.", "The remaining notes are on the crystal's structure and ground state.", "The magnetic order is undecided, since the lowest states are too close to rank with confidence.", "Spin–orbit coupling takes the ground state's density of states at the Fermi level from 0.21 to 0.28 per eV per atom."]}, "run_times": {"this_property": ["HSE06 single point with band energies (14 atoms, 64 k-points, bands at 4 k-points, spin-polarised): 80 s on 32 vCPUs (AMD EPYC).", "PBEsol+U single point (14 atoms, 16 k-points, spin-polarised): 7 s on 4 vCPUs (AMD EPYC).", "HSE06 single point (14 atoms, 64 k-points, spin-polarised): 38 s on 16 vCPUs (AMD EPYC).", "Together these used 53 vCPU-minutes."]}}